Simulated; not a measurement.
{"formula": "Y3RhIr2Zn2Sn", "space_group": "Amm2", "property": "plasma frequency and Fermi velocity", "method": {"name": "r²SCAN", "program": "The DFT code and BoltzTraP2 26.3.1", "known_error": "In our tests on 28 metals, its plasma frequencies missed the measured ones by 13% in the median and were mostly too high, most of all in the magnets Fe and FeSn, at 1.7 and 2.6 times the measured."}, "notes": ["BoltzTraP2 interpolated the bands from 520 irreducible k-points. The sums over the Fermi surface are at 300 K, without spin–orbit coupling. The plasma frequency is Drude's, unscreened. All electrons are taken to have one mean free path λ, which isn't calculated. Correlations that make electrons heavier are left out."], "values": {"plasma_frequency_eV": 3.03, "rms_fermi_velocity_1e5_m_per_s": 3.24, "resistivity_times_mean_free_path_1e-16_ohm_m2": 19.2, "lowest_plasma_frequency_eV": 2.66, "highest_plasma_frequency_eV": 3.46, "resistivity_times_mean_free_path_along_best_axis_1e-16_ohm_m2": 13.6, "resistivity_times_mean_free_path_along_worst_axis_1e-16_ohm_m2": 24.4}, "structure": {"cell": {"a": 3.873, "b": 12.61, "c": 7.246}, "sites": [["Y", "2a", 0, 0, 0], ["Y", "4d", 0, 0.2075, 0.3993], ["Rh", "2a", 0, 0, 0.6038], ["Ir", "4e", 0.5, 0.1667, 0.1031], ["Zn", "4e", 0.5, 0.128, 0.7305], ["Sn", "2b", 0.5, 0, 0.3553]], "relaxed_in": "r²SCAN", "starting_structure": "a calculated one from the Open Quantum Materials Database"}, "ground_state": {"method": "r²SCAN", "program": "dft", "energy_above_hull_meV_per_atom": 43, "magnetic_order": "none"}, "notes_on_the_results": {"notes": ["The plasma frequency is 3.46 eV along a, 2.93 along c and 2.66 along b, with a root mean square of 3.03. On their own k-mesh, these sums have 0.66 states per eV and atom at the Fermi level.", "The resistivity times λ is 13.6 × 10⁻¹⁶ Ω m² along a, 24.0 along b and 24.4 along c, with a harmonic mean of 19.2."]}, "run_times": {"this_property": ["r²SCAN single point with band energies (9 atoms, 240 k-points, bands at 80 k-points): 34 s on 4 vCPUs (AMD EPYC).", "r²SCAN single point with band energies, 4 runs (9 atoms, 240 k-points): from 17 s (bands at 210 k-points) to 23 s (bands at 520 k-points) on 16 vCPUs (AMD EPYC), summing to 82 s.", "BoltzTraP2, band interpolation and Boltzmann transport, 3 runs (9 atoms, 6 bands): from 4 s (80 irreducible k-points) to 5 s (520 irreducible k-points) on 4 vCPUs (AMD EPYC), summing to 13 s.", "Together these used 25 vCPU-minutes."]}}